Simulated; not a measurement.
{"formula": "Pt5Ga2Al", "space_group": "Pbam", "property": "Bader charges", "method": {"name": "r²SCAN, with Bader's analysis of the density", "program": "our DFT code", "known_error": "In our tests on over 100 crystals, our DFT code's and VASP's mean charges of an element differed by 0.01 e in the median, and by about 0.3 e at most, in perchlorates, where our DFT code's match a calculation with all the electrons."}, "notes": ["Sites are numbered by element in the order of the structure's list, and are given only where an element's atoms differ by 0.05 e or more.", "A Bader charge is not an oxidation state: in a salt it's usually smaller, and in an alloy it also counts how the atoms share the space.", "Our own script averages the atoms' charges, and gives any maximum of the density on a bond between two like atoms of a non-metal or metalloid to those atoms.", "Electrons between the atoms, as in an electride, count as an atom's unless the density has a maximum there.", "The values leave out spin–orbit coupling."], "values": {"mean_charges_e": {"Pt": -0.82, "Ga": 0.93, "Al": 2.23}, "charges_of_unlike_sites_e": {"Pt1": -0.73, "Pt2": -0.74, "Pt3": -0.94}, "mean_basin_volumes_Å3": {"Pt": 18.6, "Ga": 10.4, "Al": 4.6}}, "structure": {"cell": {"a": 5.454, "b": 10.924, "c": 3.965}, "sites": [["Pt", "2a", 0, 0, 0], ["Pt", "4g", 0.0712, 0.2719, 0], ["Pt", "4h", 0.2083, 0.6066, 0.5], ["Ga", "4h", 0.179, 0.8599, 0.5], ["Al", "2c", 0, 0.5, 0]], "relaxed_in": "r²SCAN", "starting_structure": "a calculated one from the Alexandria database"}, "ground_state": {"method": "r²SCAN", "program": "our DFT code", "energy_above_hull_meV_per_atom": 23, "magnetic_order": "none"}, "run_times": {"this_property": ["Our DFT code, r²SCAN single point with Bader charges (16 atoms, 378 k-points): 18 s on 16 vCPUs (AMD EPYC)."]}}